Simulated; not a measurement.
{"formula": "La3Cd2As6", "space_group": "C2/m", "property": "electric field gradients and quadrupole couplings", "method": {"name": "r²SCAN", "program": "dft", "known_error": "In our tests on 74 crystals, 83 quadrupole couplings of various elements lay typically 10% from the measured ones, and within 25% four times in five, though small ones can be far off."}, "notes": ["The gradients are for atoms at rest. Vzz is the tensor's principal value of largest size. A coupling is the size of eQVzz/h, for the isotope's tabulated quadrupole moment Q (Stone, IAEA, INDC(NDS)-0833, 2021). A site's number counts its element's sites in the structure's order."], "caution": "Some of these results are doubtful; see the notes after them.", "values": {"sites": {"La1": {"Vzz_1e21_V_per_m2": 6.72, "asymmetry": 0.27, "isotope": "139La", "quadrupole_coupling_size_MHz": 33.5, "highest_NQR_line_MHz": 7.12}, "La2": {"Vzz_1e21_V_per_m2": 6.6, "asymmetry": 0.3, "isotope": "139La", "quadrupole_coupling_size_MHz": 32.9, "highest_NQR_line_MHz": 6.98}, "La3": {"Vzz_1e21_V_per_m2": 3.16, "asymmetry": 0.7, "isotope": "139La", "quadrupole_coupling_size_MHz": 15.7, "highest_NQR_line_MHz": 3.2}, "Cd1": {"Vzz_1e21_V_per_m2": -8.12, "asymmetry": 0.61}, "Cd2": {"Vzz_1e21_V_per_m2": -8.05, "asymmetry": 0.65}, "As1": {"Vzz_1e21_V_per_m2": -30.8, "asymmetry": 0.39, "Vzz_axis": "at 90° to its shortest bond (to As)", "isotope": "75As", "quadrupole_coupling_size_MHz": 232, "highest_NQR_line_MHz": 119}, "As2": {"Vzz_1e21_V_per_m2": -31.2, "asymmetry": 0.4, "Vzz_axis": "at 90° to its shortest bond (to As)", "isotope": "75As", "quadrupole_coupling_size_MHz": 235, "highest_NQR_line_MHz": 120}, "As3": {"Vzz_1e21_V_per_m2": -31.0, "asymmetry": 0.42, "Vzz_axis": "at 90° to its shortest bond (to As)", "isotope": "75As", "quadrupole_coupling_size_MHz": 233, "highest_NQR_line_MHz": 120}, "As4": {"Vzz_1e21_V_per_m2": 8.14, "asymmetry": 0.98, "isotope": "75As", "quadrupole_coupling_size_MHz": 61.2, "highest_NQR_line_MHz": 35.2}, "As5": {"Vzz_1e21_V_per_m2": 8.27, "asymmetry": 0.99, "isotope": "75As", "quadrupole_coupling_size_MHz": 62.2, "highest_NQR_line_MHz": 35.8}, "As6": {"Vzz_1e21_V_per_m2": -13.2, "asymmetry": 0.77, "Vzz_axis": "along b", "isotope": "75As", "quadrupole_coupling_size_MHz": 99.0, "highest_NQR_line_MHz": 54.2}, "As7": {"Vzz_1e21_V_per_m2": -30.6, "asymmetry": 0.43, "Vzz_axis": "at 90° to its shortest bond (to As)", "isotope": "75As", "quadrupole_coupling_size_MHz": 230, "highest_NQR_line_MHz": 118}}}, "structure": {"cell": {"a": 22.043, "b": 4.098, "c": 12.325, "beta": 100.74}, "sites": [["La", "4i", 0.1089, 0, 0.5387], ["La", "4i", 0.1082, 0, 0.8672], ["La", "4i", 0.1091, 0, 0.2029], ["Cd", "4i", 0.2509, 0, 0.1038], ["Cd", "4i", 0.2509, 0, 0.3963], ["As", "2a", 0, 0, 0], ["As", "2d", 0, 0.5, 0.5], ["As", "4i", -0.0011, 0, 0.6659], ["As", "4i", 0.3314, 0, 0.61], ["As", "4i", 0.3317, 0, 0.9446], ["As", "4i", 0.3399, 0, 0.2796], ["As", "4i", 0.5009, 0, 0.1667]], "relaxed_in": "r²SCAN", "starting_structure": "a measured one from the Crystallography Open Database"}, "ground_state": {"method": "r²SCAN", "program": "dft", "energy_above_hull_meV_per_atom": 15, "magnetic_order": "none"}, "notes_on_the_results": {"notes": ["By Löwdin's projections, As1's p orbital along the axis of Vzz holds 1.42 electrons, and the two across it 1.01 each on average; As2's p orbital along the axis of Vzz holds 1.42 electrons, and the two across it 1.01 each on average; As3's p orbital along the axis of Vzz holds 1.41 electrons, and the two across it 1.01 each on average. These counts move charge from anions to cations, so they compare only between sites with like neighbours, and to about 0.03 electron. In our tests such counts followed large changes of a gradient, but not always those of about 10%.", "At La1, La2, La3, Cd1 and Cd2, a coarser mesh of k-points may change the gradient by up to a quarter, or by 0.04 × 10²¹ V/m² where it is small.", "Where the asymmetry is near 1, Vzz's sign and axis say little."]}, "run_times": {"this_property": ["r²SCAN single point with electric field gradients, 2 runs (22 atoms): 32 s (180 k-points) and 69 s (480 k-points) on 16 vCPUs (AMD EPYC).", "r²SCAN single point (22 atoms, 180 k-points): 59 s on 16 vCPUs (AMD EPYC).", "Together these used 43 vCPU-minutes."]}}